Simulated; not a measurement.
{"formula": "BaSi2O5", "space_group": "Pnma", "property": "core-level shift in X-ray photoemission", "of": {"line": "Si 2p", "reference": "silicon, in space group 227"}, "method": {"name": "r²SCAN without spin–orbit coupling, with a core electron taken out of one atom in a supercell of 64 atoms, and the valence electrons relaxed (ΔSCF). Our own script subtracts the reference crystal's result", "program": "VASP 6.6.1, with our DFT code and pydefect 0.10.1 for a charged supercell's images", "known_error": "In our tests on 16 lines of oxides with a gap, 11 shifts were 0.4 to 1.5 eV above the measured ones, by 1.1 on average, and the others, which were Ti's and those of the narrow-gap Bi₂O₂Se, were up to 0.8 below them."}, "notes": ["The hole leaves the supercell charged. The screening part includes a correction of +0.73 eV for its periodic images, with the electrons' permittivity of 2.6 to 2.7 that our DFT code gives in r²SCAN.", "Where Si is bonded to oxygen or fluorine, as here, its line is less sure than usual. In our tests on oxides, a second code's shifts differed from VASP's by 0.3 to 0.5 eV.", "Counted from the valence band's top, as the known error's measurements of such crystals are too, a shift tells as much of that top as of the atom's charge. Counted from the Fermi level, as most spectra are, the line would lie higher by up to that top's real distance from the conduction band. The top is r²SCAN's, whose error differs between kinds of state, so a small shift between two crystals with unlike tops may be the functional's.", "The reference is counted from its valence band's top, so the shift is higher than it would be from its Fermi level, by up to its gap. The reference's hole is corrected for its periodic images, and that is subtracted with it.", "A positive shift is a higher binding energy than the reference's. The initial-state part is from the level's depth in the ground state, and the screening part is positive where the hole is screened less well than in the reference. Satellites, vibrations and surfaces are left out.", "The level's depth is from the crystal's own cell, and the screening part from two runs of the supercell with the same settings, with the hole and without. There the hole's atom is a species of its own, and the others may have softer PAW files.", "The reference was calculated at its measured structure.", "The remaining notes are on the crystal's structure and ground state.", "The gap in r²SCAN is typically 20 to 30% too narrow, by our tests."], "structure": {"cell": {"a": 13.557, "b": 7.7, "c": 4.633}, "sites": [["Ba", "4c", 0.0437, 0.25, 0.2152], ["Si", "8d", 0.1834, 0.5481, 0.6378], ["O", "4c", 0.3384, 0.25, 0.0448], ["O", "8d", 0.0865, 0.0375, 0.7619], ["O", "8d", 0.219, 0.0541, 0.3459]], "relaxed_in": "r²SCAN", "starting_structure": "a measured one from the Crystallography Open Database"}, "values": {"binding_energy_from_the_valence_band_top_eV": 99.77, "binding_energy_shift_eV": 0.98, "initial_state_part_eV": -1.5, "screening_part_eV": 2.48, "counted_from": "the valence band's top", "reference_counted_from": "the valence band's top"}, "ground_state": {"method": "r²SCAN", "program": "our DFT code", "energy_above_hull_meV_per_atom": 0, "magnetic_order": "none"}, "run_times": {"this_property": ["Our DFT code, r²SCAN DFPT permittivity and Born charges with their ground state (32 atoms, 24 k-points): 30 s on one H100 GPU.", "Our DFT code, r²SCAN DFPT permittivity and Born charges with their ground state (2 atoms, 9×9×9 k-mesh, 10×10×10 k-mesh for the field's response in a reduced basis): 9 s on 4 vCPUs (Intel Xeon).", "pydefect, image-charge correction, 2 runs: 2 s each on 4 vCPUs (AMD EPYC).", "Its runs, timed or not, include those on its reference."]}}